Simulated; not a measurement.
{"series": "Capture at the levels of N_O–Zn_In in bixbyite In₂O₃", "what_changes": "the charge", "about": "These values are gathered from the members' own records, and the series may have further members that aren't given here. A pair of members is compared in the methods that have both. The methods disagree on it if two put it in opposite orders, each by more than any stated margin, and it's otherwise too close to tell if one is within that margin. Signs are counted likewise. A percentage is null where the mean size is within the margin. Agreement between methods doesn't show that they're right.", "quantities": [{"quantity": "the level above the valence band, in eV", "methods_and_checks": ["DFT, in supercells of 120 to 224 sites, with the screened hybrid HSE06, r²SCAN with 1/ε∞ of exact exchange (DD-r²SCAN), the middle-range hybrid HISS and plain r²SCAN. Each has its own band edges and its own curves, along the line between the two charges' minima. A small v is a vacancy. HSE06's levels passed their lab check, missing 55 measured ones, mostly in Si, Ge and GaN, by 0.13 eV on average (10% of the gap), while HISS's and r²SCAN's failed it. HSE06's differences within a host missed by 0.14 eV, nearly their own mean size, its only three in oxides were about 0.4 eV too shallow, and no gate oxide or silicon nitride was checked."], "members": [{"member": "(+2/+1)", "note": "It lies on site 2 of In's 2 kinds (6 O at a mean 2.19 Å in the crystal). Its own record has further notes.", "DD-r²SCAN": 2.55, "HISS": 2.54, "r²SCAN": 1.22}, {"member": "(+1/0)", "note": "It lies on site 2 of In's 2 kinds (6 O at a mean 2.19 Å in the crystal). 0 is never the stable charge. Its own record has further notes. It's outside the gap in r²SCAN.", "HSE06": 2.45, "DD-r²SCAN": 3.01, "HISS": 3.06, "r²SCAN": 1.67}, {"member": "(0/-1)", "note": "It lies on site 2 of In's 2 kinds (6 O at a mean 2.19 Å in the crystal). 0 is never the stable charge. Its own record has further notes.", "HSE06": 1.97, "DD-r²SCAN": 2.16, "HISS": 2.33, "r²SCAN": 1.07}]}, {"quantity": "the mean of the two charges' relaxation energies, in eV", "methods_and_checks": ["DFT, in supercells of 120 to 224 sites, with the screened hybrid HSE06, r²SCAN with 1/ε∞ of exact exchange (DD-r²SCAN), the middle-range hybrid HISS and plain r²SCAN. Each has its own band edges and its own curves, along the line between the two charges' minima. A small v is a vacancy. These missed their lab check: 20 in HSE06, mostly in GaN, were too large by 0.17 eV on average (53% of their mean), as an offset and not a factor, though changes within a host were good to 28%."], "members": [{"member": "(+2/+1)", "note": "It lies on site 2 of In's 2 kinds (6 O at a mean 2.19 Å in the crystal). Its own record has further notes. HSE06's, DD-r²SCAN's, HISS's and r²SCAN's rest on an extended curve.", "HSE06": 1.43, "DD-r²SCAN": 1.47, "HISS": 1.58, "r²SCAN": 1.23}, {"member": "(+1/0)", "note": "It lies on site 2 of In's 2 kinds (6 O at a mean 2.19 Å in the crystal). 0 is never the stable charge. Its own record has further notes. r²SCAN's rests on an extended curve.", "HSE06": 1.27, "DD-r²SCAN": 1.39, "HISS": 1.52, "r²SCAN": 1.04}, {"member": "(0/-1)", "note": "It lies on site 2 of In's 2 kinds (6 O at a mean 2.19 Å in the crystal). 0 is never the stable charge. Its own record has further notes. HSE06's, DD-r²SCAN's, HISS's and r²SCAN's rest on an extended curve.", "DD-r²SCAN": 2.97, "HISS": 3.33}]}, {"quantity": "the classical barrier to capturing an electron, in eV, where the level is in the gap and the curves give one under 2.5", "methods_and_checks": ["DFT, in supercells of 120 to 224 sites, with the screened hybrid HSE06, r²SCAN with 1/ε∞ of exact exchange (DD-r²SCAN), the middle-range hybrid HISS and plain r²SCAN. Each has its own band edges and its own curves, along the line between the two charges' minima. A small v is a vacancy. These missed their lab check: half of 16 in HSE06 were 0.12 to 2.3 eV where the measured activation energy is under 0.09, so a high one doesn't show that the real capture is slow."], "members": [{"member": "(+2/+1)", "note": "It lies on site 2 of In's 2 kinds (6 O at a mean 2.19 Å in the crystal). Its own record has further notes. HSE06's, DD-r²SCAN's and r²SCAN's rest on an extended curve.", "DD-r²SCAN": 0.05, "HISS": 0.06}, {"member": "(+1/0)", "note": "It lies on site 2 of In's 2 kinds (6 O at a mean 2.19 Å in the crystal). 0 is never the stable charge. Its own record has further notes."}, {"member": "(0/-1)", "note": "It lies on site 2 of In's 2 kinds (6 O at a mean 2.19 Å in the crystal). 0 is never the stable charge. Its own record has further notes. HSE06's rests on an extended curve."}]}, {"quantity": "the classical barrier to capturing a hole, in eV, where the level is in the gap and the curves give one under 2.5", "methods_and_checks": ["DFT, in supercells of 120 to 224 sites, with the screened hybrid HSE06, r²SCAN with 1/ε∞ of exact exchange (DD-r²SCAN), the middle-range hybrid HISS and plain r²SCAN. Each has its own band edges and its own curves, along the line between the two charges' minima. A small v is a vacancy. These missed their lab check: half of 16 in HSE06 were 0.12 to 2.3 eV where the measured activation energy is under 0.09, so a high one doesn't show that the real capture is slow."], "members": [{"member": "(+2/+1)", "note": "It lies on site 2 of In's 2 kinds (6 O at a mean 2.19 Å in the crystal). Its own record has further notes. r²SCAN's rests on an extended curve.", "r²SCAN": 0.0}, {"member": "(+1/0)", "note": "It lies on site 2 of In's 2 kinds (6 O at a mean 2.19 Å in the crystal). 0 is never the stable charge. Its own record has further notes. DD-r²SCAN's and HISS's rest on an extended curve."}, {"member": "(0/-1)", "note": "It lies on site 2 of In's 2 kinds (6 O at a mean 2.19 Å in the crystal). 0 is never the stable charge. Its own record has further notes.", "HSE06": 0.0, "DD-r²SCAN": 0.04, "HISS": 0.0, "r²SCAN": 0.04}]}]}